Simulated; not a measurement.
{"formula": "Ni3GaTe2", "space_group": "P6_3/mmc", "property": "Bader charges", "method": {"name": "r²SCAN+rVV10, with Bader's analysis of the density", "program": "our DFT code", "known_error": "In our tests on over 100 crystals, our DFT code's and VASP's mean charges of an element differed by 0.01 e in the median, and by about 0.3 e at most, in perchlorates, where our DFT code's match a calculation with all the electrons."}, "notes": ["Sites are numbered by element in the order of the structure's list, and are given only where an element's atoms differ by 0.05 e or more.", "A Bader charge is not an oxidation state: in a salt it's usually smaller, and in an alloy it also counts how the atoms share the space.", "Our own script averages the atoms' charges, and gives any maximum of the density on a bond between two like atoms of a non-metal or metalloid to those atoms.", "Electrons between the atoms, as in an electride, count as an atom's unless the density has a maximum there.", "The values leave out spin–orbit coupling."], "values": {"mean_charges_e": {"Ni": -0.1, "Ga": 0.42, "Te": -0.06}, "charges_of_unlike_sites_e": {"Ni1": -0.28, "Ni2": -0.01}, "mean_basin_volumes_Å3": {"Ni": 11.9, "Ga": 12.3, "Te": 30.1}}, "structure": {"cell": {"a": 3.935, "c": 16.152}, "sites": [["Ni", "2c", "1/3", "2/3", 0.25], ["Ni", "4e", 0, 0, 0.1695], ["Ga", "2d", "1/3", "2/3", 0.75], ["Te", "4f", "1/3", "2/3", 0.0953]], "relaxed_in": "r²SCAN+rVV10", "starting_structure": "a calculated one from the Open Quantum Materials Database"}, "ground_state": {"method": "r²SCAN+rVV10", "program": "our DFT code", "energy_above_hull_meV_per_atom": 0, "magnetic_order": "none"}, "run_times": {"this_property": ["Our DFT code, r²SCAN+rVV10 single point with Bader charges (12 atoms, 507 k-points): 33 s on 4 vCPUs (AMD EPYC)."]}}